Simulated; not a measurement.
{"formula": "SnSbTe3", "space_group": "P2_1/m", "property": "Bader charges", "method": {"name": "r²SCAN+rVV10, with Bader's analysis of the density", "program": "our DFT code", "known_error": "In our tests on over 100 crystals, our DFT code's and VASP's mean charges of an element differed by 0.01 e in the median, and by about 0.3 e at most, in perchlorates, where our DFT code's match a calculation with all the electrons."}, "notes": ["Sites are numbered by element in the order of the structure's list, and are given only where an element's atoms differ by 0.05 e or more.", "A Bader charge is not an oxidation state: in a salt it's usually smaller, and in an alloy it also counts how the atoms share the space.", "Our own script averages the atoms' charges, and gives any maximum of the density on a bond between two like atoms of a non-metal or metalloid to those atoms.", "Electrons between the atoms, as in an electride, count as an atom's unless the density has a maximum there.", "The values leave out spin–orbit coupling."], "values": {"mean_charges_e": {"Sn": 0.73, "Sb": 0.58, "Te": -0.44}, "charges_of_unlike_sites_e": {"Te1": -0.41, "Te2": -0.37, "Te3": -0.53}, "mean_basin_volumes_Å3": {"Sn": 23.5, "Sb": 25.3, "Te": 37.7}}, "structure": {"cell": {"a": 7.295, "b": 4.27, "c": 10.387, "beta": 90.48}, "sites": [["Sn", "2e", 0.0859, 0.25, 0.1882], ["Sb", "2e", 0.41, 0.25, 0.807], ["Te", "2e", 0.0747, 0.25, 0.6462], ["Te", "2e", 0.4241, 0.25, 0.3543], ["Te", "2e", 0.749, 0.25, 0.9994]], "relaxed_in": "r²SCAN+rVV10", "starting_structure": "a calculated one from the Alexandria database"}, "ground_state": {"method": "r²SCAN+rVV10", "program": "our DFT code", "energy_above_hull_meV_per_atom": 8, "magnetic_order": "none"}, "run_times": {"this_property": ["Our DFT code, r²SCAN+rVV10 single point with Bader charges (10 atoms, 270 k-points): 19 s on 16 vCPUs (AMD EPYC)."]}}